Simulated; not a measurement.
{"formula": "Sr2EuV2O8", "space_group": "R-3m", "property": "effective masses", "method": {"name": "r²SCAN without spin–orbit coupling or phonons, as the bare bands' conductivity masses, averaged over each edge's carriers at 300 K", "program": "The DFT code and BoltzTraP2 26.3.1", "known_error": "We have no test on magnets or on bands as narrow as its holes', whose masses depend strongly on the functional, and whose real carriers often hop as small polarons."}, "notes": ["A carrier's mass is the harmonic mean over directions.", "The distance to the next band is the least at one k-point, among the states within 0.1 eV of the edge.", "A density-of-states mass is that of one band with both spins which would hold as many carriers.", "Spin–orbit coupling on its heavy atoms can change the masses markedly.", "The moments are held in their order, which a real crystal may have lost at 300 K. Another order, even of nearly the same energy, can halve or double a heavy mass.", "Values are capped at 50 mₑ. A heavier mass is only rough, and the interpolation's noise can make it far too light.", "r²SCAN puts europium's filled 4f states too high, so the holes here may be theirs where a real crystal's aren't.", "Coordinates of k are in the reciprocal axes of the conventional cell.", "The remaining notes are on the crystal's structure and ground state.", "r²SCAN can make the volume of a compound of divalent Eu 5% too small.", "r²SCAN puts europium's filled 4f states too high, so the real gap may be much wider than r²SCAN's.", "r²SCAN can choose the wrong magnetic order, or give one to a crystal that really has none."], "caution": "Some of these results are doubtful; see the notes after them.", "structure": {"cell": {"a": 5.6, "c": 20.042}, "sites": [["Sr", "6c", 0, 0, 0.2013], ["Eu", "3a", 0, 0, 0], ["V", "6c", 0, 0, 0.4052], ["O", "6c", 0, 0, 0.3206], ["O", "18h", 0.1665, 0.8335, 0.1005]], "relaxed_in": "r²SCAN", "starting_structure": "a calculated one from the Open Quantum Materials Database"}, "values": {"electron_mass_mₑ": 2.2, "electron_masses_by_direction_mₑ": {"in the ab plane": 2.1, "along c": 2.4}, "electron_density_of_states_mass_mₑ": 2.6, "effective_density_of_conduction_states_at_300_K_per_cm3": 1e+20, "conduction_bottom_at": "zone-boundary point k = (0.5, 0, 0.5)", "distance_to_the_next_conduction_band_of_its_spin_eV": 0.28, "distance_to_the_conduction_bottom_of_the_other_spin_eV": 0.15, "hole_mass_mₑ": "over 50", "hole_masses_by_direction_mₑ": {"in the ab plane": "over 50", "along c": "over 50"}, "hole_density_of_states_mass_mₑ": 41, "effective_density_of_valence_states_at_300_K_per_cm3": 6.7e+21, "valence_top_at": "zone-boundary point k = (0.5, 0, 0.5)", "distance_to_the_next_valence_band_of_its_spin_eV": 0.0, "distance_to_the_valence_top_of_the_other_spin_eV": "over 3"}, "ground_state": {"method": "r²SCAN", "program": "dft", "energy_above_hull_meV_per_atom": 16, "magnetic_order": "ferromagnetic", "kind_of_order_is_decided_in_this_method": false}, "notes_on_the_results": {"notes": ["Holes, whose edge lies at the zone-boundary point k = (0.5, 0, 0.5): 210 mₑ in the ab plane and 380 along c, with a harmonic mean of 250. Their density-of-states mass, that of one band with both spins which would hold as many carriers as all their valleys do, is 41.5 mₑ. At the edge's own wavevector, the next band of its spin lies 0.03 eV lower. Among the states within 0.1 eV of the edge, that vertical distance falls to zero. The other spin's edge lies about 3.85 eV lower.", "The gap of these bands, 0.21 eV, is well under HSE06's, 1.65, so their edges may be other states than the real ones, or have other shapes.", "The remaining notes are on the crystal's structure and ground state.", "The magnetic order is undecided, since the lowest states are too close to rank with confidence.", "The gap depends on the order: in r²SCAN and on the same k-points, another state, with opposed spins and no net moment, has a gap that is 0.05 eV wider."]}, "run_times": {"this_property": ["r²SCAN single point with band energies, 4 runs (13 atoms, 242 k-points, spin-polarised): from 14 s (bands at 40 k-points) to 57 s (bands at 320 k-points) on 16 vCPUs (Intel Xeon), summing to 2.2 min.", "r²SCAN single point with band energies (13 atoms, 242 k-points, bands at 5 k-points, spin-polarised): 41 s on 4 vCPUs (Intel Xeon).", "BoltzTraP2, band interpolation and Boltzmann transport (13 atoms, 15 bands, 225 irreducible k-points): 12 s on 4 vCPUs (Intel Xeon).", "Together these used 39 vCPU-minutes."]}}